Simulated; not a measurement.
{"material": "monolayer PdSe₂ on Nb₂CS₂", "family": "contacts to monolayer semiconductors", "design": {"channel": "PdSe2", "contact": "Nb2CS2", "face": null}, "system": "monolayer PdSe₂ on Nb₂CS₂", "channel": "PdSe₂", "contact": "Nb₂CS₂", "contact_structure": "sulfur-ended MXene", "contact_face": "(0001)", "method": "One unstrained sheet on a slab of the contact, relaxed in r²SCAN+rVV10 by our DFT code, with 0.1 eV of Gaussian smearing, from a structure that the learned potential PET-MAD had chosen and relaxed. The free sheet's HSE06 band edges, with spin–orbit shifts from r²SCAN in VASP, are placed by the electrostatic potential at the sheet's innermost atoms. The values are the cells' weighted mean.", "check_against_measurements": {"summary": "Against published spectra of 18 monolayers on clean conductors (such as those of Bruix et al.), hole barriers were 0.20 eV off (root mean square, and 0.64 at worst), and the change from one channel to another 0.13 eV off, while three monolayer transistors' electron barriers (Xing et al. and Liu et al.) were 0.16 to 0.63 eV under the calculated ones. The change from one contact to another is much less sure: in those spectra it was 0.23 eV off, no better than predicting no change (0.20), and in devices, mostly of thicker flakes that were calculated as one sheet, it was 0.34 eV off against 0.42, a gain that rests on one laboratory's series, with only 5 of 14 large calculated changes measured at half their size or more. One more measured contact gave no result, as its relaxation didn't settle. A later comparison, with one spectrum each of MoSSe, WSSe, PtTe₂, phosphorene, arsenene and PbI₂ (such as that of Sakano et al.), was worse: their hole barriers were 0.38 eV off (0.73 for phosphorene), and a change of channel 0.41 eV, against 0.73 for predicting none. Beyond those, only the dichalcogenides of Mo and W, PtSe₂, InSe and GaSe were compared. The other properties, the metallic compounds and most of the other contacts weren't.", "properties": {"electron barrier": {"bar": "missed, with an error of 0.23 eV in a change of contact in spectra, against 0.20 for predicting no change, though it met the bar in devices and, over all the spectra, for a change of channel", "least_change_taken_as_resolved": "0.45 eV"}, "hole barrier": {"bar": "missed, with an error of 0.23 eV in a change of contact in spectra, against 0.20 for predicting no change, though it met the bar in devices and, over all the spectra, for a change of channel", "least_change_taken_as_resolved": "0.45 eV"}}, "failed": {"a barrier's change between two contacts, against spectra": "an error in a change of 0.23 eV, against a bar of 0.40 and 0.20 for predicting no change, though it beat that against devices"}}, "limits": "This is an ideal, clean and static contact to an undoped sheet, unlike a metal that is evaporated straight onto one. The free sheet's edges are moved rigidly, which leaves out the contact's screening of the gap and the mixing of their states. Barriers read from transistors can be far lower. Only pure Fe, Co and Ni have spin, and no charge density wave is looked for. The sheet can shift one thin slab's work function by up to about 0.3 eV.", "definitions": "The electron barrier is the sheet's conduction edge less the Fermi level, and the hole barrier the Fermi level less its valence edge. The spacing is between the two facing planes of atoms. The work of separation parts the two without letting either relax.", "free_sheet": {"structure": "pentagonal", "lattice_A": [5.642, 5.847], "ionisation_energy_eV": 5.971, "electron_affinity_eV": 3.726}, "values": {"electron_barrier_eV": 1.734, "hole_barrier_eV": 0.511, "work_function_of_slab_underside_eV": 5.939, "vacuum_level_change_on_adding_sheet_eV": -0.45, "rigid_work_of_separation_J_per_m2": 0.317, "spacing_between_outer_planes_A": 2.988}, "cells": [{"contact_thickness": "2 layers", "contact_strains": [0.0323, 0.0294], "area_A2": 98.95, "weight": 1, "values": {"electron_barrier_eV": 1.734, "hole_barrier_eV": 0.511, "work_function_of_slab_underside_eV": 5.939, "vacuum_level_change_on_adding_sheet_eV": -0.45, "rigid_work_of_separation_J_per_m2": 0.317, "spacing_between_outer_planes_A": 2.988}, "largest_force_eV_per_A": 0.029, "structure_from_learned_potential": {"cell_A": [[0.0, 5.847, 0.0], [-16.925, 0.0, 0.0], [0.0, 0.0, 32.855]], "symbols": ["Se", "Se", "Pd", "Pd", "Se", "Se", "Se", "Se", "Pd", "Pd", "Se", "Se", "Se", "Se", "Pd", "Pd", "Se", "Se", "S", "S", "S", "S", "S", "S", "S", "S", "S", "S", "Nb", "Nb", "Nb", "Nb", "Nb", "Nb", "Nb", "Nb", "Nb", "Nb", "C", "C", "C", "C", "C", "C", "C", "C", "C", "C", "Nb", "Nb", "Nb", "Nb", "Nb", "Nb", "Nb", "Nb", "Nb", "Nb", "S", "S", "S", "S", "S", "S", "S", "S", "S", "S", "S", "S", "S", "S", "S", "S", "S", "S", "S", "S", "Nb", "Nb", "Nb", "Nb", "Nb", "Nb", "Nb", "Nb", "Nb", "Nb", "C", "C", "C", "C", "C", "C", "C", "C", "C", "C", "Nb", "Nb", "Nb", "Nb", "Nb", "Nb", "Nb", "Nb", "Nb", "Nb", "S", "S", "S", "S", "S", "S", "S", "S", "S", "S"], "positions_A": [[-20.296, 6.171, 25.855], [-18.664, 9.097, 25.853], [-18.078, 6.861, 25.068], [-15.249, 9.794, 25.025], [-17.49, 10.464, 24.308], [-15.858, 7.541, 24.31], [-14.639, 6.177, 25.812], [-13.022, 9.118, 25.782], [-12.424, 6.882, 25.016], [-9.602, 9.803, 25.028], [-11.818, 10.493, 24.272], [-10.2, 7.567, 24.28], [-9.007, 6.192, 25.802], [-7.386, 9.103, 25.826], [-6.783, 6.872, 25.036], [-3.959, 9.782, 25.067], [-6.18, 10.465, 24.313], [-4.546, 7.537, 24.31], [-1.696, 2.918, 21.265], [0.003, 0.002, 21.252], [-5.078, 2.927, 21.251], [-3.38, -0.005, 21.264], [-8.46, 2.922, 21.265], [-6.771, 0.011, 21.25], [-11.844, 2.911, 21.259], [-10.157, -0.012, 21.26], [-15.228, 2.934, 21.251], [-13.541, -0.001, 21.264], [-1.692, 4.867, 19.672], [-16.926, 1.954, 19.67], [-5.073, 4.878, 19.669], [-3.382, 1.944, 19.671], [-8.462, 4.867, 19.67], [-6.772, 1.953, 19.667], [-11.849, 4.869, 19.672], [-10.15, 1.946, 19.672], [-15.227, 4.876, 19.667], [-13.538, 1.943, 19.67], [-3.384, 3.896, 18.515], [-1.69, 0.972, 18.516], [-6.769, 3.9, 18.515], [-5.077, 0.975, 18.516], [-10.156, 3.894, 18.516], [-8.463, 0.973, 18.515], [-13.537, 3.896, 18.515], [-11.845, 0.971, 18.516], [-16.922, 3.898, 18.516], [-15.231, 0.976, 18.515], [-1.692, 2.922, 17.358], [0.001, -0.0, 17.36], [-5.076, 2.923, 17.36], [-3.382, -0.001, 17.358], [-8.462, 2.922, 17.358], [-6.77, -0.001, 17.359], [-11.846, 2.92, 17.36], [-10.154, -0.003, 17.36], [-15.23, 2.922, 17.359], [-13.538, -0.001, 17.357], [-1.692, 4.872, 15.776], [-16.925, 1.949, 15.776], [-5.077, 4.872, 15.776], [-3.385, 1.949, 15.776], [-8.462, 4.872, 15.776], [-6.77, 1.949, 15.776], [-11.847, 4.872, 15.776], [-10.155, 1.949, 15.776], [-15.232, 4.872, 15.776], [-13.54, 1.949, 15.776], [-1.692, 2.923, 12.489], [0.0, 0.0, 12.489], [-5.077, 2.923, 12.489], [-3.385, 0.0, 12.489], [-8.462, 2.923, 12.489], [-6.77, 0.0, 12.489], [-11.847, 2.923, 12.489], [-10.155, 0.0, 12.489], [-15.232, 2.923, 12.489], [-13.54, 0.0, 12.489], [-1.692, 4.872, 10.903], [-16.925, 1.949, 10.903], [-5.077, 4.872, 10.903], [-3.385, 1.949, 10.903], [-8.462, 4.872, 10.903], [-6.77, 1.949, 10.903], [-11.847, 4.872, 10.903], [-10.155, 1.949, 10.903], [-15.232, 4.872, 10.903], [-13.54, 1.949, 10.903], [-3.385, 3.898, 9.742], [-1.692, 0.974, 9.742], [-6.77, 3.898, 9.742], [-5.077, 0.974, 9.742], [-10.155, 3.898, 9.742], [-8.462, 0.974, 9.742], [-13.54, 3.898, 9.742], [-11.847, 0.974, 9.742], [-16.925, 3.898, 9.742], [-15.232, 0.974, 9.742], [-1.692, 2.923, 8.588], [0.0, 0.0, 8.588], [-5.077, 2.923, 8.588], [-3.385, 0.0, 8.588], [-8.462, 2.923, 8.588], [-6.77, 0.0, 8.588], [-11.847, 2.923, 8.588], [-10.155, 0.0, 8.588], [-15.232, 2.923, 8.588], [-13.54, 0.0, 8.588], [-1.692, 4.872, 7.0], [-16.925, 1.949, 7.0], [-5.077, 4.872, 7.0], [-3.385, 1.949, 7.0], [-8.462, 4.872, 7.0], [-6.77, 1.949, 7.0], [-11.847, 4.872, 7.0], [-10.155, 1.949, 7.0], [-15.232, 4.872, 7.0], [-13.54, 1.949, 7.0]]}, "structure_after_dft": {"cell_A": [[0.0, 5.847, 0.0], [-16.925, 0.0, 0.0], [0.0, 0.0, 32.855]], "symbols": ["Se", "Se", "Pd", "Pd", "Se", "Se", "Se", "Se", "Pd", "Pd", "Se", "Se", "Se", "Se", "Pd", "Pd", "Se", "Se", "S", "S", "S", "S", "S", "S", "S", "S", "S", "S", "Nb", "Nb", "Nb", "Nb", "Nb", "Nb", "Nb", "Nb", "Nb", "Nb", "C", "C", "C", "C", "C", "C", "C", "C", "C", "C", "Nb", "Nb", "Nb", "Nb", "Nb", "Nb", "Nb", "Nb", "Nb", "Nb", "S", "S", "S", "S", "S", "S", "S", "S", "S", "S", "S", "S", "S", "S", "S", "S", "S", "S", "S", "S", "Nb", "Nb", "Nb", "Nb", "Nb", "Nb", "Nb", "Nb", "Nb", "Nb", "C", "C", "C", "C", "C", "C", "C", "C", "C", "C", "Nb", "Nb", "Nb", "Nb", "Nb", "Nb", "Nb", "Nb", "Nb", "Nb", "S", "S", "S", "S", "S", "S", "S", "S", "S", "S"], "positions_A": [[-20.284, 6.127, 25.656], [-18.673, 9.051, 25.656], [-18.074, 6.828, 24.877], [-15.244, 9.762, 24.884], [-17.469, 10.44, 24.134], [-15.847, 7.52, 24.156], [-14.643, 6.137, 25.673], [-13.036, 9.081, 25.668], [-12.432, 6.856, 24.904], [-9.6, 9.779, 24.902], [-11.816, 10.478, 24.165], [-10.218, 7.555, 24.163], [-8.996, 6.158, 25.665], [-7.39, 9.059, 25.672], [-6.789, 6.838, 24.882], [-3.958, 9.75, 24.877], [-6.185, 10.442, 24.155], [-4.563, 7.516, 24.134], [-1.696, 2.923, 21.173], [0.002, 0.007, 21.153], [-5.081, 2.93, 21.153], [-3.382, -0.0, 21.173], [-8.459, 2.927, 21.172], [-6.771, 0.014, 21.153], [-11.847, 2.916, 21.163], [-10.156, -0.007, 21.163], [-15.231, 2.938, 21.154], [-13.543, 0.004, 21.172], [-1.695, 4.868, 19.587], [-16.929, 1.96, 19.586], [-5.074, 4.884, 19.586], [-3.383, 1.945, 19.587], [-8.461, 4.866, 19.586], [-6.775, 1.959, 19.58], [-11.85, 4.872, 19.587], [-10.153, 1.948, 19.587], [-15.228, 4.882, 19.58], [-13.542, 1.943, 19.586], [-3.384, 3.9, 18.416], [-1.694, 0.976, 18.416], [-6.771, 3.903, 18.414], [-5.077, 0.977, 18.414], [-10.154, 3.897, 18.417], [-8.463, 0.976, 18.415], [-13.54, 3.9, 18.415], [-11.848, 0.973, 18.417], [-16.926, 3.9, 18.414], [-15.232, 0.979, 18.414], [-1.695, 2.925, 17.243], [-0.001, 0.003, 17.246], [-5.077, 2.927, 17.246], [-3.383, 0.002, 17.243], [-8.465, 2.925, 17.241], [-6.77, -0.0, 17.244], [-11.847, 2.924, 17.248], [-10.155, 0.001, 17.247], [-15.232, 2.923, 17.244], [-13.537, 0.002, 17.241], [-1.692, 4.872, 15.668], [-16.925, 1.949, 15.668], [-5.077, 4.872, 15.668], [-3.385, 1.949, 15.668], [-8.462, 4.872, 15.668], [-6.77, 1.949, 15.668], [-11.847, 4.872, 15.668], [-10.155, 1.949, 15.668], [-15.232, 4.872, 15.668], [-13.54, 1.949, 15.668], [-1.692, 2.923, 12.658], [0.0, 0.0, 12.658], [-5.077, 2.923, 12.658], [-3.385, 0.0, 12.658], [-8.462, 2.923, 12.658], [-6.77, 0.0, 12.658], [-11.847, 2.923, 12.658], [-10.155, 0.0, 12.658], [-15.232, 2.923, 12.658], [-13.54, 0.0, 12.658], [-1.692, 4.872, 11.081], [-16.925, 1.949, 11.081], [-5.077, 4.872, 11.081], [-3.385, 1.949, 11.081], [-8.462, 4.872, 11.081], [-6.77, 1.949, 11.081], [-11.847, 4.872, 11.081], [-10.155, 1.949, 11.081], [-15.232, 4.872, 11.081], [-13.54, 1.949, 11.081], [-3.385, 3.898, 9.91], [-1.692, 0.974, 9.91], [-6.77, 3.898, 9.91], [-5.077, 0.974, 9.91], [-10.155, 3.898, 9.91], [-8.462, 0.974, 9.91], [-13.54, 3.898, 9.91], [-11.847, 0.974, 9.91], [-16.925, 3.898, 9.91], [-15.232, 0.974, 9.91], [-1.692, 2.923, 8.74], [0.0, 0.0, 8.74], [-5.077, 2.923, 8.74], [-3.385, 0.0, 8.74], [-8.462, 2.923, 8.74], [-6.77, 0.0, 8.74], [-11.847, 2.923, 8.74], [-10.155, 0.0, 8.74], [-15.232, 2.923, 8.74], [-13.54, 0.0, 8.74], [-1.692, 4.872, 7.163], [-16.925, 1.949, 7.163], [-5.077, 4.872, 7.163], [-3.385, 1.949, 7.163], [-8.462, 4.872, 7.163], [-6.77, 1.949, 7.163], [-11.847, 4.872, 7.163], [-10.155, 1.949, 7.163], [-15.232, 4.872, 7.163], [-13.54, 1.949, 7.163]]}}], "run_times": ["starting structure from the learned potential PET-MAD (118 atoms): 56 s on 16 vCPUs (AMD EPYC).", "r²SCAN+rVV10 relaxation in our DFT code (118 atoms): 469 s on 60 vCPUs (AMD EPYC).", "r²SCAN+rVV10 single point in our DFT code (118 atoms): 137 s on 60 vCPUs (AMD EPYC).", "r²SCAN+rVV10 single points on the whole and its two parts in our DFT code (118 atoms): 147 s on 60 vCPUs (AMD EPYC)."]}